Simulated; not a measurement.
{"step": "CH3CH2I* → C2H5* + I*", "covered_by": "CO*, 10 in the cell, or 9.9 a nm²", "face": "Rh(111)", "about": "Part of a network of reactions for the thermal atomic layer deposition of Rh on itself. The slab was cut from the crystal at rev-vdW-DF2's lattice (a = 3.811 Å), and is 6.6 Å thick, with its lowest 50% of atoms held. In rev-vdW-DF2's tests of this slab with Cl, CO and an adatom, a finer k-mesh than the energies' moved an energy of adsorption by up to 0.01 eV (0.6%), a wider cell (where the site was the same) by 0.04 eV (2.1%), and more held layers by 0.06 eV (3.0%), where the percentages are of those energies' mean size. The clean slab has no moment in rev-vdW-DF2, but r²SCAN+rVV10 has a magnetic state that is 3 meV an atom lower, which isn't used.", "method": "Plane-wave PAW DFT in our DFT code. rev-vdW-DF2 made the structures and vibrations, from starts that learned potentials proposed, and r²SCAN+rVV10, optB88-vdW and RPBE are single points on those structures. optB88-vdW is close kin to rev-vdW-DF2, so their agreement shows little. RPBE has no dispersion, so it binds large fragments too weakly, to the slab and to each other. A star marks what is adsorbed. Energies are electronic, with no zero-point energy unless they say so. PET-MAD ran with D3 dispersion. The slab is Rh64, with its lowest 32 atoms held, in a cell of 1.01 nm² by 25 Å, with a dipole correction. Its k-mesh is 2×2 shifted for structures and 3×3 shifted for energies, which are extrapolated from a Gaussian smearing of 0.2 eV. Each energy had a search for lower electronic states. rev-vdW-DF2's also tested for a magnet, and the other methods have spin only where it found one. In a bond or a structure the slab's atoms are marked (s) and the layer's (l), and z is from the slab's highest atom under the layer alone. Atoms count as bonded within 1.22 times the sum of their covalent radii plus 0.1 Å, and hollows of different stacking aren't told apart. Wavenumbers are with the slab held still, so by the reduced mass the stretch of a bond to one of its atoms is too low, by up to about half where that atom is much the lighter. The layer is held still too, so the stretch of a heavy atom's bond to one of its light atoms can be several times too low. The layer's copies are spectators, and whatever the equation names is added to them. Every structure has that same count, which stay whole on the slab but are arranged anew, and its energy is taken against the layer alone, as its own search arranged it, which needn't be the lowest way. What is added can squeeze the spectators into the rest of a small cell, which can cost more than on a wide face at this coverage. Only a metal atom that is added, bare or in a complex, may bond to spectators, and not if one of its ligands is their like. Any other bond to one counts as another species, and so as another step. Whether such a layer would form, or last at a process's temperature, isn't tested here. Each reactant and product is at its lowest found, in a cell of its own with the whole layer.", "the_layer_alone_in_rev-vdW-DF2": {"copies_by_their_bonds": {"C to 3 Rh": 6, "C to 2 Rh": 2, "C to 1 Rh": 2}}, "search": "The learned potential PET-MAD began 18 scans and 40 guesses with the bonds half made, tried tops in 64 further arrangements of the spectators, and refined the lowest. DFT tried 2 of its lowest paths, and a lower one may exist. Moves between sites, of the spectators too, are taken to be faster than the step.", "known_errors": ["Against 15 barriers of small molecules on Ru, Rh, Ir and NiAl, derived from measurements (three are those of functionals that match molecular beams, one of them RPBE), the mean absolute error was 0.41 eV (46% of the mean size) in rev-vdW-DF2, 0.50 (55%) in r²SCAN+rVV10, 0.35 (39%) in optB88-vdW and 0.16 (18%) in RPBE. On average rev-vdW-DF2 put the 7 from the gas 0.56 eV (77%) too low, the 5 splittings on the surface 0.29 eV (31%) too low and the 3 recombinations 0.28 eV (22%) too high. In rev-vdW-DF2, 29 differences between them of over 0.2 eV (0.87 on average) were 58% off, and 86% had the right sign. So rev-vdW-DF2 missed our pass mark (0.2 eV and 25%, with differences under 50% off and 85% right in sign). RPBE met it. Trends between faces are barely tested. No measured case had a halogen, a precursor or a large ligand, or was on Mo or a silicide.", "That check is of clean faces. Among spectators only two values were checked, water's binding among O on Ru and CO's barrier to burning among O on Rh (with 0.44 of a layer, against the measured 0.5), and the mean absolute error was 0.18 eV (20% of the mean size) in rev-vdW-DF2, 0.33 (37%) in r²SCAN+rVV10, 0.18 (21%) in optB88-vdW and 0.27 (30%) in RPBE. These are too few for a pass.", "A lower arrangement may exist. A fragment that is no step's reactant has seldom had such a start.", "Of 161 random states and tops on covered faces, a search twice as long from another seed found one lower by over 0.1 eV for 29 (18%), by 1.12 eV at most, and only a higher one for 25. It found one for 1 of the 2 that had none.", "In 14 random cases with no spin in the narrower cells, VASP's r²SCAN+rVV10 gave the saddles' heights over their two ends within 0.008 eV of this program's on average (1.0% of their mean size), and 0.04 eV at worst."], "outcome": "The top is a saddle that was converged on DFT's forces, with a negative curvature along its mode. DFT relaxations from its two sides gave the structures before and after it. Those could stop at 0.05 eV/Å, so either may be a shelf and no true minimum.", "top_above_the_reactants_eV": {"covered": {"rev-vdW-DF2": 0.88, "r²SCAN+rVV10": 0.89, "optB88-vdW": 0.93, "RPBE": 1.31, "range": "0.43 eV, 43% of their mean size (0.05 eV without RPBE)"}, "clean": {"rev-vdW-DF2": 0.39, "r²SCAN+rVV10": 0.39, "optB88-vdW": 0.4, "RPBE": 0.54}}, "top_above_the_free_molecule_eV": {"covered": {"rev-vdW-DF2": 0.0, "r²SCAN+rVV10": -0.3, "optB88-vdW": -0.01, "RPBE": 2.1, "range": "2.40 eV, 398% of their mean size (0.30 eV without RPBE)", "signs": "differ, but only by RPBE's"}, "clean": {"rev-vdW-DF2": -0.95, "r²SCAN+rVV10": -1.18, "optB88-vdW": -0.92, "RPBE": 0.22}}, "top_above_the_products_eV": {"covered": {"rev-vdW-DF2": 0.97, "r²SCAN+rVV10": 1.24, "optB88-vdW": 1.03, "RPBE": 0.78, "range": "0.46 eV, 46% of their mean size (0.27 eV without RPBE)"}, "clean": {"rev-vdW-DF2": 1.6, "r²SCAN+rVV10": 1.79, "optB88-vdW": 1.61, "RPBE": 1.55}}, "reaction_energy_eV": {"covered": {"rev-vdW-DF2": -0.09, "r²SCAN+rVV10": -0.35, "optB88-vdW": -0.1, "RPBE": 0.53, "range": "0.88 eV, 329% of their mean size (0.26 eV without RPBE)", "signs": "differ, but only by RPBE's"}, "clean": {"rev-vdW-DF2": -1.21, "r²SCAN+rVV10": -1.4, "optB88-vdW": -1.21, "RPBE": -1.01}}, "rise_of_the_top_from_the_clean_face_eV": {"rev-vdW-DF2": 0.95, "r²SCAN+rVV10": 0.88, "optB88-vdW": 0.92, "RPBE": 1.88, "range": "1.00 eV, 86% of their mean size (0.07 eV without RPBE)", "signs": "agree"}, "rates": {"about": "By transition-state theory, at kT/h over the highest in free energy of the top and the two sides, with no tunnelling, diffusion or count of equivalent paths. Where two fragments meet, a constant is per site, and is to be multiplied by both coverages. The adsorbate's atoms vibrate harmonically on a rigid slab, with imaginary modes and those under 50 cm⁻¹ raised to that, which understates the entropy of what is loosely bound. They leave out the layer's own vibrations and the entropy of its arrangements.", "°C": [200, 300, 400], "forward": {"rev-vdW-DF2_zero_point_change_to_the_top_eV": -0.06, "rev-vdW-DF2_prefactor_over_the_top_at_300_°C_per_s": "1.9e+12", "log10_rate_constant_per_s": {"rev-vdW-DF2": [3.5, 5.0, 6.2], "r²SCAN+rVV10": [3.4, 5.0, 6.1], "optB88-vdW": [3.0, 4.6, 5.8], "RPBE": [-1.1, 1.3, 3.0], "range": [4.6, 3.7, 3.2], "range_without_RPBE": [0.5, 0.4, 0.4]}}, "backward": {"rev-vdW-DF2_zero_point_change_to_the_top_eV": -0.02, "rev-vdW-DF2_prefactor_over_the_top_at_300_°C_per_s": "1.7e+13", "log10_rate_constant_per_s": {"rev-vdW-DF2": [3.0, 4.8, 6.1], "r²SCAN+rVV10": [0.2, 2.5, 4.2], "optB88-vdW": [2.4, 4.4, 5.7], "RPBE": [5.0, 6.5, 7.6], "range": [4.8, 4.0, 3.4], "range_without_RPBE": [2.8, 2.3, 1.9]}}, "from_the_gas": {"about": "Of an ideal gas that is trapped at every collision, and then either leaves or takes this step, on 15 sites a nm². It assumes a free way to where the path begins, which may be a ready hole in the layer, so the real chance may be orders of magnitude lower.", "collisions_per_site_and_s_at_10_Pa": [6500.0, 5900.0, 5400.0], "log10_chance_per_collision_if_the_way_in_is_free": {"rev-vdW-DF2": [-4.8, -4.7, -4.5], "r²SCAN+rVV10": [-1.6, -2.0, -2.3], "optB88-vdW": [-4.7, -4.6, -4.5], "RPBE": [-27.1, -23.1, -20.2], "range": [25.5, 21.1, 17.9], "range_without_RPBE": [3.2, 2.7, 2.2]}}}, "in_rev-vdW-DF2": {"apart": {"CH3CH2I*": "I to 3 Rh", "C2H5*": "C to 1 Rh", "I*": "I to 3 Rh"}, "along_the_path": {"before": {"eV_against_the_top_on_the_structures_mesh": -0.88, "parting_C5–I8_Å": 2.24, "bonded": "I to 3 Rh"}, "top": {"eV_against_the_top_on_the_structures_mesh": 0.0, "parting_C5–I8_Å": 3.04, "bonded": "I to 3 Rh"}, "after": {"eV_against_the_top_on_the_structures_mesh": -0.1, "parting_C5–I8_Å": 3.13, "bonded": "C to 1 Rh; I to 3 Rh"}}, "at_the_top": {"bonds_to_the_slab_Å": {"I8–Rh(s)": [2.68, 2.68, 2.73]}, "own_bonds_Å": {"C1–H2": 1.12, "C1–H3": 1.1, "C1–H4": 1.09, "C1–C5": 1.46, "C5–H6": 1.08, "C5–H7": 1.08}, "bader_charge_e": 0.48, "bader_charges_e": {"C1": 0.01, "H2": 0.07, "H3": 0.08, "H4": 0.08, "C5": -0.09, "H6": 0.09, "H7": 0.09, "I8": 0.15}, "work_function_eV": {"the_layer_alone": 7.07, "with_it": 5.93}, "wavenumbers_cm-1": "47i 101 103 117 125 130 172 228 305 510 604 819 874 1082 1174 1300 1366 1374 1427 2830 3009 3078 3129 3261", "to_the_nearest_spectators_Å": ["H3–O(l) 2.34", "H4–O(l) 2.36", "C1–O(l) 2.82"], "structure_Å": "C1 0.00 0.00 3.86; H2 0.64 0.41 4.68; H3 -0.98 0.47 3.98; H4 -0.04 -1.08 4.02; C5 0.69 0.39 2.63; H6 0.56 1.40 2.27; H7 1.50 -0.23 2.27; I8 3.28 1.89 2.08; Rh(s) 4.70 2.70 -0.11; Rh(s) 3.31 0.32 -0.10; Rh(s) 1.95 2.69 -0.10; O(l) -2.08 1.95 2.53; O(l) 0.65 -2.78 2.53; O(l) -2.13 -1.24 2.50"}}, "notes": ["In RPBE the reactant lies above the free molecule at this structure, so barriers and rates from that state mean little there."], "doubts": ["The barrier to getting through the layer from the gas has no estimate here, and may be what limits this step."], "run_times": ["a search for a fragment's layers with the learned potential PET-MAD (104 atoms): 1,546 s on 16 vCPUs (AMD EPYC).", "anneals by molecular dynamics, and relaxations with a learned potential, and not DFT (84 atoms): 80 s on one shared H100.", "relaxations with a learned potential, and not DFT (84 atoms): 2 s on one shared H100.", "rev-vdW-DF2 relaxation of a slab in our DFT code, 4 runs (84 atoms): 51 to 101 s each on 16 vCPUs (AMD EPYC).", "rev-vdW-DF2 single point on a slab in our DFT code, with a search for lower electronic states, 3 runs (84 to 92 atoms): 80 to 550 s each on 16 vCPUs (AMD EPYC, Intel Xeon).", "a search for a fragment's poses with the learned potential PET-MAD (72 atoms): 374 s on 16 vCPUs (AMD EPYC).", "a search for a step's saddles with the learned potential PET-MAD, 2 runs (72 to 92 atoms): 909 to 2,109 s each on 16 vCPUs (AMD EPYC, Intel Xeon).", "a search for a fragment's poses among spectators with the learned potential PET-MAD (92 atoms): 522 s on 16 vCPUs (Intel Xeon).", "rev-vdW-DF2 search for a saddle and its ends in our DFT code, with the learned potential PET-MAD choosing the steps (92 atoms): 805 s on 16 vCPUs (Intel Xeon).", "r²SCAN+rVV10 single point on a slab in our DFT code, with a search for lower electronic states, 2 runs (84 to 92 atoms): 171 to 182 s each on 16 vCPUs (AMD EPYC).", "optB88-vdW single point on a slab in our DFT code, with a search for lower electronic states, 2 runs (84 to 92 atoms): 48 to 69 s each on 16 vCPUs (AMD EPYC).", "RPBE single point on a slab in our DFT code, with a search for lower electronic states, 2 runs (84 to 92 atoms): 43 to 53 s each on 16 vCPUs (AMD EPYC).", "rev-vdW-DF2 force constants of an adsorbate by finite differences in our DFT code, 2 runs (92 atoms): 372 to 607 s each on 16 vCPUs (AMD EPYC)."]}